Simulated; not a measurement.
{"formula": "Sc3GaO", "space_group": "C2/m", "property": "orbital make-up of the electronic states", "method": {"name": "r²SCAN, with Löwdin's projections of the states", "program": "our DFT code", "known_error": "In our tests on 61 crystals, our DFT code and VASP agreed within 0.05 eV on a centre and 1 point on a share nine times in ten, but another choice of orbitals often changes a share by 10 to 60% of itself, and typically moves a centre by 0.1 eV, or by 0.3 for an early metal's d and 0.7 for a metal's p."}, "notes": ["Our DFT code projects the states on free atoms' orbitals, made orthogonal by Löwdin's method, and our own script averages over energy, so counts and shares are approximate.", "A shell's centre is the mean energy of the middle 80% of its filled states, over all its element's atoms, and its marks are the means around their 10% and 90% points. Its count includes its share of the bonds, so a formally empty shell has one too.", "What a shell has below the lowest energy that is counted, as in the 2s bands of N, O and F, is left out, so its count can be short.", "Energies are from the Fermi level, and states are counted down to −12 eV, or −17 for Ga 4s. A shell may have gaps between its marks, so its centre is a mean and needn't be a level. Weight in a distant band can pull a mark far out, and the centre too.", "Densities of states are of both spins, and are converged to about 5%, except beside narrow peaks and in dips. Those at the Fermi level are averaged over about 0.1 eV, so beside a steep edge they take in its tail.", "The rest of the states lies in shells that aren't named, such as most elements' outer s, or in no orbital, as between the atoms. Most metals' empty p shells aren't projected on, so their neighbours' counts and shares take in part of that weight.", "The d shell of Sc is wide enough to take in part of the neighbours' states, so its weight in the filled states and at the Fermi level can be too high."], "values": {"filled_shells": {"Sc 3d": {"electrons_per_atom": 1.7, "centre_eV": -2.0, "lower_mark_eV": -6.6, "upper_mark_eV": -0.2}, "Ga 4s": {"electrons_per_atom": 1.3, "centre_eV": -6.46, "lower_mark_eV": -7.6, "upper_mark_eV": -4.4}, "Ga 4p": {"electrons_per_atom": 2.8, "centre_eV": -1.89, "lower_mark_eV": -3.8, "upper_mark_eV": -0.7}, "O 2p": {"electrons_per_atom": 4.9, "centre_eV": -6.47, "lower_mark_eV": -7.3, "upper_mark_eV": -5.7}}, "states_at_the_fermi_level_per_eV_per_atom": 0.5, "mean_states_per_eV_per_atom_in_ranges_from_the_fermi_level": {"−1.5 to 0 eV": 0.59, "−0.3 to 0 eV": 0.61, "0 to 0.3 eV": 0.54, "0 to 1.5 eV": 0.8}, "shares_at_the_fermi_level_percent": {"Sc 3d": 82, "Ga 4p": 9, "O 2p": 2, "the rest": 6}, "states_at_the_fermi_level_per_eV_per_atom_of_its_element": {"Sc 3d": 0.68, "Ga 4s": 0.01, "Ga 4p": 0.24, "O 2p": 0.038}}, "structure": {"cell": {"a": 11.411, "b": 4.535, "c": 7.345, "beta": 109.18}, "sites": [["Sc", "2a", 0, 0, 0], ["Sc", "2c", 0, 0, 0.5], ["Sc", "4i", 0.2754, 0, 0.3813], ["Sc", "4i", 0.3088, 0, 0.9223], ["Ga", "4i", 0.4835, 0, 0.7261], ["O", "4i", 0.1937, 0, 0.0862]], "relaxed_in": "r²SCAN", "starting_structure": "a calculated one from the Alexandria database"}, "ground_state": {"method": "r²SCAN", "program": "our DFT code", "energy_above_hull_meV_per_atom": 85, "magnetic_order": "none"}, "notes_on_the_results": {"notes": ["Within 1.5 eV of the Fermi level the density of states, per eV and atom and averaged over about 0.1 eV, is highest (1.33) at +1.10 eV. Within 1.5 eV of the Fermi level it is lowest (0.32) at −1.05 eV.", "The remaining notes are on the crystal's structure and ground state.", "The crystal lies 85 meV per atom above another structure of this formula, one from OQMD in space group Pm-3m."]}, "run_times": {"this_property": ["Our DFT code, r²SCAN single point with density of states (10 atoms, 405 k-points, 2,560-point k-mesh for the density of states): 51 s on 16 vCPUs (Intel Xeon)."]}}